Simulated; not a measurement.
{"formula": "CaLaO2(O2)", "space_group": "Cm", "property": "dielectric response", "method": {"name": "PBEsol perturbation theory, at 0 K", "program": "dft", "known_error": "In our tests of PBEsol on magnetic insulators, nearly all with a U, the electronic permittivity was typically 17% above the measured one (17 crystals, whose mean errors ran from 5 to 40%), and the static one typically 15% off, mostly too high, and at worst by about 43% (19, many measured at room temperature)."}, "notes": ["The remaining notes are on the crystal's structure and ground state.", "Where the moments lie on non-metals, the gap in r²SCAN can be far narrower than a hybrid functional's.", "r²SCAN can choose the wrong magnetic order, or give one to a crystal that really has none."], "caution": "The crystal's structure or ground state is in some doubt; see the notes after the results.", "structure": {"cell": {"a": 6.742, "b": 4.083, "c": 6.808, "beta": 99.55}, "sites": [["Ca", "2a", 0, 0, 0], ["La", "2a", 0.4094, 0, 0.4106], ["O", "2a", 0.0583, 0, 0.3538], ["O", "2a", 0.3554, 0, 0.0703], ["O", "2a", 0.6541, 0, 0.7702], ["O", "2a", 0.7945, 0, 0.6524]], "relaxed_in": "r²SCAN", "starting_structure": "a calculated one from the Alexandria database"}, "values": {"static_permittivity": null, "electronic_permittivity": null, "ionic_permittivity": null, "refractive_index": null, "principal_refractive_indices": null, "birefringence": null, "reflectance_below_the_gap": null, "electronic_polarisability_Å3_per_formula_unit": null, "static_permittivity_tensor": null, "electronic_permittivity_tensor": null, "born_charges_e": null, "infrared_active_frequencies_cm-1": null, "permittivity_that_each_adds": null, "other_optical_frequencies_cm-1": null, "highest_polar_longitudinal_frequency_cm-1": null}, "ground_state": {"method": "r²SCAN", "program": "dft", "energy_above_hull_meV_per_atom": 113, "magnetic_order": "ferromagnetic", "kind_of_order_is_decided_in_this_method": false}, "notes_on_the_results": {"notes": ["No permittivity is given. In r²SCAN the gap is under 0.3 eV, so the crystal was relaxed again in PBEsol. These results are for that crystal, and the structure that is given is the one from which it began. The new cell is 4.3% smaller. In PBEsol the crystal has no gap, so it screens a steady field completely.", "The remaining notes are on the crystal's structure and ground state.", "The magnetic order is undecided, since the lowest states are too close to rank with confidence.", "The gap depends on the order: in r²SCAN and on the same k-points, another state, with opposed spins and no net moment, has a gap that is 0.18 eV wider."]}, "run_times": {"this_property": ["PBEsol single point (6 atoms, 108 k-points, spin-polarised): 9 s on 4 vCPUs (AMD EPYC).", "PBEsol single point (6 atoms, 1,080 k-points, spin-polarised): 13 s on 16 vCPUs (AMD EPYC).", "PBEsol relaxation (6 atoms, 486 k-points, spin-polarised, 10 steps): 19 s on 16 vCPUs (AMD EPYC).", "PBEsol single point with band energies, 3 runs (6 atoms, 1,080 k-points, spin-polarised): from 11 s (bands at 25 k-points) to 19 s (bands at 642 k-points) on 16 vCPUs (AMD EPYC), summing to 43 s.", "Together these used 21 vCPU-minutes."]}}